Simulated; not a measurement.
{"subject": "α-Ga₂O₃ with H on 4.17% of the O sites (2.6×10²¹ cm⁻³)", "series": ["Dopants on 4.17% of the O sites of α-Ga₂O₃ (2.6×10²¹ cm⁻³)", "H on O in α-Ga₂O₃"], "host": {"name": "α-Ga₂O₃", "space_group": "R-3c", "conventional_vectors_ang": {"a": [4.986, 0.0, 0.0], "b": [-2.493, 4.318, 0.0], "c": [0.0, 0.0, 13.444]}, "about": "Its lattice was relaxed beforehand in our DFT code, with r²SCAN.", "conduction_edge_at": "Γ", "valence_edge_at": "0.45 of the way from Γ to X"}, "cell": {"about": "One neutral dopant in a periodic cell with the undoped lattice, so the dopants form an ordered array, all of them substitutional, with no pairs, clusters or compensating defects. It doesn't show whether so much can be dissolved, or how much of it would be active in a real sample. In particular, one neutral dopant can't form a negative DX centre by taking another's electron.", "formula": "Ga16O23H", "nearest_dopants_apart_ang": 7.3, "vectors_ang": [[0.0, -5.757, -4.481], [-4.986, -2.878, 4.481], [-4.986, 2.878, -4.481]]}, "structure": {"method": "r²SCAN in VASP 6.6.1 (our patched build), on a k-mesh of 4×4×4, shifted off Γ, with our own optimiser. PBEsol first relaxed 6 starts with no symmetry in a cell of 80 atoms: the dopant on its site, with its neighbours moved out or in, with a bond broken in either of two ways, and shaken. r²SCAN then relaxed the lowest few there, each with the symmetry that it nearly had, and the best once more with no symmetry and a bond stretched. The lowest, and up to three others that might be lower at this concentration, were then relaxed in this cell. A form with less symmetry is taken only if it's lower by about 0.03 eV. In r²SCAN, a dopant whose valence differs from the replaced atom's began with a moment, and unless one is given lost it, or was lower without it. A hybrid's own relaxation, which wasn't run, might trap a carrier that this leaves free.", "site": "O site, beside 4 Ga", "point_group": "2", "keeps_the_site's_symmetry": true, "dopant's_move_ang": 0.28, "bonds_ang": ["Ga 1.803", "Ga 1.803", "Ga 2.409", "Ga 2.409"], "the_replaced_atom's_bonds_ang": ["Ga 1.927", "Ga 1.927", "Ga 2.071", "Ga 2.071"], "atoms_near_the_dopant_ang": ["H 0.000 0.000 0.000", "Ga 0.696 -1.440 0.832", "Ga 0.696 1.440 -0.832", "Ga -1.882 0.009 -1.503", "Ga -1.882 -0.009 1.502", "O 1.469 0.137 -2.263", "O 1.469 -0.137 2.263", "O -0.826 1.413 -2.234", "O -0.826 -1.413 2.233", "O 2.443 -1.311 0.005", "O 2.443 1.311 -0.005", "O -2.487 -1.264 0.002", "O -2.487 1.264 -0.002", "O -1.012 -1.542 -2.195", "O -1.012 1.542 2.195", "O -0.053 -3.016 -0.016", "O -0.053 3.016 0.016", "Ga 0.710 -1.438 -3.062", "Ga 0.710 1.438 3.062", "Ga -1.781 -2.872 -0.820", "Ga -1.781 2.872 0.820", "Ga 3.197 -0.005 -1.415", "Ga 3.197 0.005 1.414"]}, "lattice_strain": {"method": "r²SCAN in VASP 6.6.1 (our patched build): the doped cell's stress, less the undoped cell's and corrected for the plane waves' cutoff and the forces left on its atoms, over the host's stiffness. This is the strain that would free the cell, to first order, averaged over the dopant's orientations. It includes the free carriers' own effect. The bands below are at the undoped lattice, and the gap's further change is the undoped host's under this strain, in r²SCAN.", "known_error": "Against measured lattices, for 17 dopants in Si, Ge, diamond, GaAs, GaSb and two oxides, the median error in the strain over the dopants' density was 0.25 Å³, or 9%, with every sign right, which passed our check. In those oxides, Nb's in SrTiO₃ was 1% too large, and Sn's in In₂O₃ 37% too small. It has no layered host.", "mean_linear_strain_percent": 0.443, "by_axis_percent": {"across c": 0.437, "along c": 0.454}, "linear_strain_over_the_dopants'_density_ang3": 1.71, "gap's_further_change_eV": -0.148}, "bands": {"method": "Each method is a self-consistent run in VASP 6.6.1 (our patched build) on the structure above, with a Gaussian smearing of 0.08 eV and no spin–orbit coupling. Our own script unfolds its orbitals by projecting them on the host's Bloch states. A doped cell's band edge is where most of the weight of the host's edge state has gone, so the dopant's own states may lie in the gap beyond it. Where the dopant splits degenerate states, an edge or valley is the mean of those that fold onto one k-point of the cell. Changes are from the same cell with no dopant, and an edge's own shift is against the mean potential at the cores of the host's atoms beyond the dopant's neighbours. A share on an atom is that of the weight within all the atoms' spheres. Carriers count as free where over half of their orbital (or 35%, if that gives a whole number of them) lies on the host's few states nearest the edge, or nearly all on its nearest dozen, and the edge itself holds some. Two filled orbitals that share one such state evenly count as one. The plane waves reach 430 eV, with the PAW files Ga_d_GW, H_GW and O_GW.", "known_error": "Which of a dopant's carriers are bound, and its own levels, weren't checked against measurements, and one dopant in a cell can't be a mixture of charge states. Mo on 6.25% of In₂O₃'s In sites has no free electrons here in HSE06, though measured Mo-doped films have 2 to 5×10²⁰ cm⁻³. In our tests on F in ZnO and Al in Si, a cutoff of 620 eV with finer grids moved the meta-GGAs' change of gap, Fermi level and mass by at most 1%. For Al in 54 atoms of Si, a finer k-mesh moved HSE06's by 3%, 1% and under 1%. The array's shape matters. For 147 dopants in two shapes of cell, scaled to one concentration, r²SCAN's change of gap differed by a median of 0.012 eV (28% of it), and for one in ten by over 0.04 eV, or more than its own size. ", "HSE06, a screened hybrid": {"k_mesh": "3×3×3, through Γ", "spin": "It was run without spin.", "outcome": "The dopant mixes so strongly with the host's conduction band that its electrons are neither clearly free nor clearly bound, so they are given no number, Fermi level or mass.", "undoped_gap_eV": 4.616, "gap_change_eV": 0.262, "conduction_edge": {"shift_eV": 0.186, "weight_kept_percent": 89, "on_the_dopant_percent": 2.7}, "valence_edge": {"shift_eV": -0.076, "weight_kept_percent": 86, "on_the_dopant_percent": 1.3}}, "r²SCAN, a meta-GGA": {"k_mesh": "6×6×6, shifted off Γ", "spin": "It was run without spin.", "outcome": "The dopant mixes so strongly with the host's conduction band that its electrons are neither clearly free nor clearly bound, so they are given no number, Fermi level or mass.", "undoped_gap_eV": 3.513, "gap_change_eV": 0.401, "conduction_edge": {"shift_eV": 0.324, "weight_kept_percent": 89, "on_the_dopant_percent": 2.8}, "valence_edge": {"shift_eV": -0.077, "weight_kept_percent": 86, "on_the_dopant_percent": 0.3}}, "TASK, a meta-GGA made for band gaps": {"k_mesh": "6×6×6, shifted off Γ", "spin": "It was run without spin.", "outcome": "The dopant mixes so strongly with the host's conduction band that its electrons are neither clearly free nor clearly bound, so they are given no number, Fermi level or mass.", "undoped_gap_eV": 4.58, "gap_change_eV": 0.331, "conduction_edge": {"shift_eV": 0.265, "weight_kept_percent": 90, "on_the_dopant_percent": 2.3}, "valence_edge": {"shift_eV": -0.066, "weight_kept_percent": 86, "on_the_dopant_percent": 0.4}}, "LAK, a meta-GGA made for gaps and bonding": {"k_mesh": "6×6×6, shifted off Γ", "spin": "It was run without spin.", "outcome": "The dopant mixes so strongly with the host's conduction band that its electrons are neither clearly free nor clearly bound, so they are given no number, Fermi level or mass.", "undoped_gap_eV": 3.833, "gap_change_eV": 0.379, "conduction_edge": {"shift_eV": 0.306, "weight_kept_percent": 90, "on_the_dopant_percent": 2.6}, "valence_edge": {"shift_eV": -0.073, "weight_kept_percent": 86, "on_the_dopant_percent": 0.2}}, "agreement": "At the undoped lattice the gap widens in HSE06, r²SCAN, TASK and LAK."}, "repeat_in_a_second_code": {"method": "This case was drawn to be run in PBEsol in both VASP and Quantum ESPRESSO 7.5 (PseudoDojo's norm-conserving potentials, at 90 Ry), on the same structure and k-points. That tests the programs and potentials, and not the functional or our unfolding, since both take VASP's weights. Nor are these strains predictions, as the atoms aren't at rest in PBEsol.", "gap_change_eV": {"VASP": 0.446, "Quantum ESPRESSO": 0.442, "difference_percent": -1}, "linear_strain_over_the_dopants'_density_ang3": {"VASP": 1.62, "Quantum ESPRESSO": 1.63, "difference_percent": 1}}, "run_times": ["PBEsol bands of the doped cell in Quantum ESPRESSO (40 atoms): 416 s on 32 vCPUs (Intel Xeon).", "PBEsol bands of the undoped cell in Quantum ESPRESSO (40 atoms): 219 s on 32 vCPUs (AMD EPYC)."]}